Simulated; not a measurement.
{"material": "amorphous SiO₂/largely crystalline HfO₂ with an oxide layer of 50% Nb and 50% P", "family": "dipole layers between amorphous silica and largely crystalline hafnia", "design": {"dopant": "P", "codopant": "Nb", "share": 50}, "added_cations_1e14_per_cm2": {"Nb": 3.63, "P": 3.63}, "method": "Learned potentials made this structure. NEP89 quenched the two films, and PET-MAD relaxed them, and then, with every mass set to 25 u, melted the middle of the stack at 5000 K, held it at 3200 K for 4.5 ps, cooled it to 1400 K in 9 ps and then to 100 K, and relaxed it. r²SCAN at 500 eV (PAW, Γ point, dipole correction) then relaxed it for up to 12 steps, towards 0.12 eV/Å. Atoms tagged 0 stayed where the potentials put them, and those tagged 2 moved as one body. The undoped stacks' and crystalline oxides' values were calculated beforehand in the DFT code, with the same PAW files. A threshold shift is the vacuum step of a blank, which is the same stack with a layer of HfO₂, less this stack's. In trials with P alone, no chain of bonds joined the silica to the hafnia in 3 of 16 cells. The shift of such a cell is that of two separate faces with the oxide between them, and not of a bonded gate stack.", "check_against_measurements": "This method missed its check: for six elements, differences between mean shifts were 0.32 V off, where 0.25 was allowed and predicting no change gives 0.44. That supports a large change's direction, and not its size. The other quantities are unchecked. No measured shift was compared for Nb. No measured shift was compared for P.", "limits": "There is no silicon channel, gate metal or fixed charge, and the layer was put at the interface by hand. The potentials have no explicit long-range electrostatics. PET-MAD's energies favour large dipoles more than r²SCAN's do, so it probably exaggerates differences between layers. The slab's free faces can set its gap. The melt's height is fixed by an assumed volume for each oxide, which the added thickness mostly repeats.", "note": "This is one small glass. Its step scatters from glass to glass by 0.6 to 1.2 V, depending on the layer, so only the mean of many is a prediction. A state's shares are as the DFT code divides it among the atoms, and another division would give other shares.", "zero_of_the_shifts": "The blank only adds HfO₂ to HfO₂, which should shift nothing, yet its vacuum step lies 0.26 ± 0.05 V from that of the stack with no layer, for an unknown cause. So the zero of these shifts is unsure by about that much, and those from the blank were mostly more negative than the measured ones.", "threshold_shift_of_all_cells_V": {"mean": -0.368, "standard_error": 0.099, "cells": 125, "mean_from_the_stack_with_no_layer": -0.098}, "r2SCAN": {"vacuum_step_hafnia_less_silica_eV": -0.746, "slab_gap_eV": 2.729, "highest_filled_state_shares": {"Si": 0.0, "O": 0.93, "Hf": 0.02, "P": 0.05, "Nb": 0.0}, "lowest_empty_state_shares": {"Si": 0.0, "O": 0.29, "Hf": 0.01, "P": 0.0, "Nb": 0.7}, "threshold_shift_V": -1.275, "largest_force_left_eV_per_angstrom": 0.097, "dopants": {"Nb": {"effective_coordination_number": 4.42, "oxygen_bond_angstrom": 1.905, "share_of_its_oxygens_on_Si": 0.14, "share_of_its_oxygens_on_Hf": 0.43}, "P": {"effective_coordination_number": 3.88, "oxygen_bond_angstrom": 1.536, "share_of_its_oxygens_on_Si": 0.19, "share_of_its_oxygens_on_Hf": 0.5}}, "Si_O_Si_bridges": 45, "oxygens_on_one_Si": 6, "O_O_bonds": 0}, "structure_from_the_learned_potentials": {"cell_angstrom": [10.5, 10.5, 30.0], "elements": "Si O O Si O O Si O O O O O O O O O O O Si Si O Si O O O O Si Si O O Si O O Si Si O Si O Si Si O O O O Si Si O O O O O O O Si Si O O O Si Si Si O O Si O O O Si O O O Si O Hf Hf O Hf O O O Hf O O Hf O O O O O O Hf Hf Hf O O O O Hf O Hf Hf O O Hf Hf O O Hf O Hf Hf O Hf O Hf O Hf O O O O O Hf O O Hf O O O Hf O O O O O O O O O O O Hf O Hf O O O O P Nb Nb O O O O O O O Nb O O O P O O P Nb O O O O P", "tags": "1101100101110010011011110110010001000101000001111001001000110110100010101112221221122122211212112222111212211222211211112211221211212112212211121111111111111111111111111111", "positions_angstrom": [[4.123, 9.762, 11.446], [3.303, 5.752, 12.334], [6.627, 9.704, 5.363], [9.271, 1.037, 12.822], [8.148, 6.488, 11.998], [6.718, 4.893, 7.557], [4.509, 2.993, 8.27], [5.88, 2.935, 9.132], [7.6, 8.615, 7.654], [0.181, 0.47, 12.262], [5.624, 5.977, 11.36], [6.793, 9.652, 10.155], [5.556, 5.339, 5.219], [1.045, 4.351, 5.88], [4.018, 9.81, 9.833], [8.348, 3.036, 8.22], [1.243, 9.675, 5.494], [7.566, 4.658, 10.152], [10.44, 3.499, 12.007], [0.204, 8.68, 6.27], [4.255, 8.193, 11.832], [6.901, 10.237, 11.672], [2.807, 10.393, 12.142], [1.134, 9.496, 10.33], [4.457, 6.346, 7.339], [8.042, 0.885, 11.747], [4.162, 6.677, 11.29], [7.862, 9.688, 6.439], [9.864, 2.401, 6.183], [10.195, 3.013, 10.496], [4.021, 10.445, 8.379], [7.293, 3.114, 5.772], [2.915, 6.08, 5.246], [0.539, 2.123, 9.455], [3.371, 5.82, 8.402], [4.822, 3.277, 6.69], [7.117, 3.914, 8.8], [9.162, 8.948, 9.819], [1.555, 5.878, 6.136], [7.136, 6.062, 10.816], [3.652, 4.265, 8.819], [3.831, 10.454, 5.259], [1.917, 5.953, 7.717], [3.85, 1.557, 8.469], [6.113, 4.17, 6.218], [1.466, 0.229, 11.33], [3.509, 6.634, 9.804], [8.88, 0.259, 14.175], [5.359, 0.177, 11.948], [1.891, 1.73, 6.112], [5.171, 9.845, 7.398], [1.761, 1.527, 10.364], [8.015, 0.734, 6.928], [0.844, 2.901, 6.616], [7.703, 9.656, 14.408], [9.223, 9.119, 5.762], [2.683, 10.059, 7.544], [0.941, 3.118, 8.23], [10.469, 9.678, 9.235], [7.682, 8.619, 9.273], [2.395, 0.167, 6.057], [1.483, 3.305, 12.513], [7.243, 9.212, 12.892], [8.362, 2.306, 6.749], [10.246, 0.784, 8.954], [4.749, 7.971, 5.34], [0.517, 7.113, 5.878], [4.431, 6.442, 5.725], [7.193, 7.146, 9.648], [0.293, 8.938, 7.877], [9.512, 2.633, 13.0], [5.069, 9.499, 5.798], [6.976, 2.826, 14.467], [6.816, 2.463, 20.705], [8.785, 0.387, 19.228], [3.65, 9.154, 22.961], [4.767, 7.406, 23.25], [6.132, 0.403, 24.722], [2.148, 7.467, 20.588], [3.648, 5.659, 22.962], [4.765, 0.404, 23.247], [9.959, 9.15, 19.158], [7.423, 0.419, 20.769], [7.431, 9.148, 24.351], [3.65, 2.157, 22.96], [10.169, 7.425, 21.131], [8.9, 5.652, 22.962], [6.176, 2.149, 22.764], [8.575, 0.398, 24.773], [10.475, 3.901, 21.153], [9.03, 7.368, 19.291], [2.182, 9.153, 24.355], [0.848, 5.705, 20.664], [3.326, 3.906, 24.774], [9.615, 3.462, 15.861], [10.153, 0.348, 21.096], [8.575, 3.897, 24.772], [4.764, 3.907, 23.248], [8.58, 7.4, 24.779], [7.427, 2.148, 24.348], [5.487, 9.87, 17.031], [2.571, 2.822, 20.391], [7.796, 3.893, 17.404], [2.179, 2.155, 24.35], [3.527, 7.25, 19.097], [0.883, 3.905, 24.724], [8.901, 9.148, 22.961], [1.037, 9.188, 20.53], [2.848, 6.033, 17.427], [10.019, 7.4, 23.253], [10.015, 3.9, 23.248], [0.93, 9.143, 22.771], [7.43, 5.649, 24.351], [8.57, 2.398, 19.628], [6.107, 9.265, 20.421], [3.331, 7.407, 24.781], [0.805, 2.08, 20.659], [5.137, 5.846, 18.91], [3.64, 9.15, 16.458], [4.863, 0.38, 21.05], [6.178, 9.146, 22.767], [6.138, 7.4, 24.724], [3.738, 1.448, 19.744], [10.09, 5.764, 19.151], [6.133, 3.903, 24.722], [2.179, 5.655, 24.354], [2.16, 0.316, 20.47], [0.926, 2.148, 22.766], [7.151, 4.403, 19.782], [5.779, 4.074, 18.176], [6.177, 5.65, 22.766], [0.249, 1.718, 18.764], [0.928, 5.649, 22.768], [7.344, 7.462, 20.353], [6.564, 10.221, 15.36], [3.325, 0.406, 24.772], [8.899, 2.148, 22.958], [4.866, 8.787, 18.892], [0.888, 7.4, 24.729], [0.884, 0.405, 24.723], [5.217, 3.896, 21.21], [6.078, 5.782, 20.724], [4.842, 7.437, 21.073], [10.015, 0.399, 23.249], [3.692, 3.673, 17.99], [4.542, 2.918, 12.967], [5.695, 4.144, 16.137], [3.539, 0.434, 18.022], [9.369, 6.065, 12.905], [7.916, 4.156, 15.427], [3.1, 4.037, 13.098], [8.215, 8.275, 15.145], [2.194, 8.831, 18.495], [8.417, 7.277, 17.396], [7.056, 9.915, 18.535], [4.842, 1.393, 15.983], [8.76, 5.06, 13.907], [10.165, 7.176, 13.394], [9.583, 2.845, 17.716], [6.135, 7.967, 16.596], [5.652, 2.218, 19.082], [3.301, 3.93, 14.891], [2.49, 4.665, 18.067], [2.486, 5.211, 19.579], [1.18, 4.009, 17.717], [7.484, 7.404, 16.207], [5.074, 2.806, 14.968], [10.193, 5.096, 11.959], [7.264, 6.024, 15.624], [8.79, 1.293, 17.296], [1.37, 10.431, 16.68], [2.55, 9.856, 17.32]]}, "structure_after_r2SCAN": {"cell_angstrom": [10.5, 10.5, 30.0], "elements": "Si O O Si O O Si O O O O O O O O O O O Si Si O Si O O O O Si Si O O Si O O Si Si O Si O Si Si O O O O Si Si O O O O O O O Si Si O O O Si Si Si O O Si O O O Si O O O Si O Hf Hf O Hf O O O Hf O O Hf O O O O O O Hf Hf Hf O O O O Hf O Hf Hf O O Hf Hf O O Hf O Hf Hf O Hf O Hf O Hf O O O O O Hf O O Hf O O O Hf O O O O O O O O O O O Hf O Hf O O O O P Nb Nb O O O O O O O Nb O O O P O O P Nb O O O O P", "tags": "1101100101110010011011110110010001000101000001111001001000110110100010101112221221122122211212112222111212211222211211112211221211212112212211121111111111111111111111111111", "positions_angstrom": [[4.094, 9.793, 11.444], [3.248, 5.813, 12.297], [6.627, 9.704, 5.363], [9.224, 1.113, 12.816], [7.957, 6.527, 12.038], [6.718, 4.893, 7.557], [4.509, 2.993, 8.27], [5.883, 2.93, 9.117], [7.6, 8.615, 7.654], [0.158, 0.57, 12.289], [5.55, 5.992, 11.215], [6.765, 9.484, 10.275], [5.556, 5.339, 5.219], [1.045, 4.351, 5.88], [3.999, 9.82, 9.829], [8.348, 3.036, 8.22], [1.243, 9.675, 5.494], [7.547, 4.621, 10.178], [10.331, 3.61, 12.016], [0.204, 8.68, 6.27], [4.24, 8.222, 11.815], [6.863, 10.21, 11.737], [2.775, 10.41, 12.147], [1.104, 9.553, 10.346], [4.457, 6.346, 7.339], [8.03, 0.835, 11.725], [4.11, 6.72, 11.251], [7.862, 9.688, 6.439], [9.864, 2.401, 6.183], [10.189, 3.113, 10.49], [4.021, 10.445, 8.379], [7.293, 3.114, 5.772], [2.915, 6.08, 5.246], [0.521, 2.171, 9.481], [3.371, 5.82, 8.402], [4.822, 3.277, 6.69], [7.117, 3.914, 8.8], [9.151, 8.999, 9.797], [1.555, 5.878, 6.136], [7.091, 6.047, 10.774], [3.652, 4.265, 8.819], [3.831, 10.454, 5.259], [1.917, 5.953, 7.717], [3.85, 1.557, 8.469], [6.113, 4.17, 6.218], [1.433, 0.282, 11.356], [3.447, 6.68, 9.772], [8.842, 0.416, 14.209], [5.329, 0.221, 11.914], [1.891, 1.73, 6.112], [5.171, 9.845, 7.398], [1.738, 1.582, 10.396], [8.015, 0.734, 6.928], [0.844, 2.901, 6.616], [7.629, 9.89, 14.543], [9.223, 9.119, 5.762], [2.683, 10.059, 7.544], [0.941, 3.118, 8.23], [10.464, 9.716, 9.225], [7.688, 8.585, 9.281], [2.395, 0.167, 6.057], [1.354, 3.435, 12.583], [7.124, 9.33, 13.079], [8.362, 2.306, 6.749], [10.243, 0.825, 8.957], [4.749, 7.971, 5.34], [0.517, 7.113, 5.878], [4.431, 6.442, 5.725], [7.301, 7.063, 9.565], [0.293, 8.938, 7.877], [9.365, 2.725, 12.949], [5.069, 9.499, 5.798], [6.878, 3.166, 14.584], [6.677, 3.012, 20.881], [8.66, 0.908, 19.44], [3.517, 9.718, 23.15], [4.634, 7.969, 23.439], [5.999, 0.966, 24.911], [2.014, 8.015, 20.762], [3.515, 6.223, 23.15], [4.632, 0.968, 23.436], [9.824, 9.677, 19.334], [7.275, 0.959, 20.943], [7.298, 9.712, 24.539], [3.517, 2.72, 23.148], [10.034, 7.983, 21.319], [8.767, 6.215, 23.15], [6.043, 2.712, 22.952], [8.442, 0.962, 24.961], [10.354, 4.457, 21.337], [8.896, 7.907, 19.491], [2.049, 9.716, 24.543], [0.728, 6.263, 20.85], [3.193, 4.47, 24.962], [9.486, 3.817, 16.0], [10.017, 0.896, 21.276], [8.442, 4.46, 24.96], [4.632, 4.471, 23.436], [8.446, 7.964, 24.967], [7.294, 2.711, 24.537], [5.441, 10.27, 17.189], [2.444, 3.365, 20.514], [7.697, 4.372, 17.55], [2.046, 2.718, 24.538], [3.379, 7.791, 19.252], [0.75, 4.469, 24.912], [8.768, 9.712, 23.15], [0.903, 9.736, 20.714], [2.686, 6.608, 17.596], [9.886, 7.964, 23.442], [9.882, 4.463, 23.437], [0.797, 9.707, 22.959], [7.297, 6.213, 24.539], [8.437, 2.926, 19.798], [5.97, 9.783, 20.624], [3.198, 7.971, 24.969], [0.687, 2.642, 20.856], [5.009, 6.381, 19.073], [3.557, 9.601, 16.692], [4.736, 0.93, 21.232], [6.045, 9.71, 22.955], [6.005, 7.964, 24.913], [3.604, 1.956, 19.922], [9.991, 6.333, 19.344], [6.0, 4.467, 24.911], [2.046, 6.219, 24.542], [2.028, 0.86, 20.674], [0.793, 2.712, 22.954], [7.008, 4.944, 19.936], [5.646, 4.611, 18.32], [6.044, 6.214, 22.954], [0.127, 2.232, 18.958], [0.794, 6.212, 22.957], [7.219, 8.003, 20.566], [6.542, 10.546, 15.497], [3.192, 0.97, 24.961], [8.766, 2.711, 23.147], [4.758, 9.293, 19.08], [0.755, 7.963, 24.918], [0.751, 0.968, 24.912], [5.089, 4.449, 21.398], [5.936, 6.323, 20.895], [4.712, 7.983, 21.262], [9.882, 0.963, 23.437], [3.564, 4.263, 18.114], [4.422, 3.04, 13.086], [5.577, 4.456, 16.264], [3.432, 0.954, 18.201], [9.237, 6.23, 12.908], [7.8, 4.506, 15.572], [2.986, 4.162, 13.168], [8.175, 8.567, 15.353], [2.059, 9.395, 18.686], [8.242, 7.609, 17.622], [6.951, 10.387, 18.718], [4.802, 1.703, 16.157], [8.684, 5.347, 14.039], [10.01, 7.415, 13.23], [9.452, 3.31, 17.896], [6.027, 8.343, 16.75], [5.508, 2.783, 19.259], [3.214, 4.207, 14.96], [2.348, 5.228, 18.223], [2.351, 5.756, 19.742], [1.048, 4.56, 17.862], [7.369, 7.739, 16.392], [5.002, 3.095, 15.105], [10.028, 5.197, 12.001], [7.121, 6.371, 15.779], [8.658, 1.754, 17.485], [1.334, 10.954, 16.777], [2.466, 10.378, 17.492]]}, "run_times": ["melt and quench of 2 cells with the learned potential PET-MAD, 64 runs (172 atoms): 2,159 to 6,848 s each on 4 vCPUs (AMD EPYC, Intel Xeon).", "r²SCAN relaxation, 127 runs (172 atoms): 137 to 785 s each on 16 vCPUs (AMD EPYC, Intel Xeon).", "HSE06 single point, 4 runs (172 atoms): 536 to 922 s each on 16 vCPUs (AMD EPYC, Intel Xeon)."]}